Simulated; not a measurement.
{"formula": "MgPdO3", "space_group": "R3c", "property": "large polarons", "method": {"name": "r²SCAN, by Fröhlich's model and Feynman's solution of it, from the band masses, the Born charges and the vibrations at Γ", "program": "our DFT code", "known_error": "In our tests on six simple semiconductors and halides, the electrons' coupling lay within 20% of the value that follows from measurements in five (listed by Devreese, arXiv:cond-mat/0004497) and was half of it in CuCl (whose measured phonon we took from memory), and holes, edges of d or f bands and compounds of Pb, Bi or Po weren't tested."}, "notes": ["Masses are in electron masses, at the polar phonons' energy from each band edge, and α is the Fröhlich coupling. The model leaves out short-range forces, which can trap a carrier whatever its α.", "Here k is in the reciprocal vectors of the cell that is given."], "caution": "Some of these results are doubtful; see the notes after them.", "structure": {"cell": {"a": 5.121, "c": 13.665}, "sites": [["Mg", "6a", 0, 0, 0], ["Pd", "6a", 0, 0, 0.2026], ["O", "18b", 0.0372, 0.3626, 0.2724]], "relaxed_in": "r²SCAN", "starting_structure": "a calculated one from the Open Quantum Materials Database"}, "values": {"electron_frohlich_coupling": 0.416, "electron_polaron_binding_meV": 30, "electron_polaron_mass_m_e": 1.5, "hole_frohlich_coupling": 0.53, "hole_polaron_binding_meV": 38, "hole_polaron_mass_m_e": 2.3, "mean_longitudinal_polar_phonon_meV": 72}, "ground_state": {"method": "r²SCAN", "program": "our DFT code", "energy_above_hull_meV_per_atom": 33, "magnetic_order": "none"}, "repeats": [{"of": "large polarons", "report": ["Large polarons: repeated with the electronic permittivity and Born charges from finite fields in VASP with r²SCAN, and the bands from VASP, at its own edges.", "ε∞ is 10.65 and ε₀ is 14.4, and 1/ε∞ − 1/ε₀, as a mean over directions, is 0.0243. The longitudinal polar modes that screen most lie between 48 and 81 meV.", "Electrons, at the zone-boundary point k = (0, 0.5, 1): the conductivity mass is 1.4, and α uses ⟨√m⟩² = 1.5. With a mean phonon of 72 meV, α is 0.42 and the length √(ħ/2mω) is 5.9 Å. The polaron is bound by 30.1 meV, and its mass is 1.5. With the band's anisotropy, the coupling is taken to add to the mass as α = 0.48 would in a round band. By direction and band, the masses run from about 0.92 to 4.7 or more, so one mass stands for them only roughly.", "Holes, at the zone-boundary point k = (0, 0.5, 1): the conductivity mass is 2.0, and α uses ⟨√m⟩² = 2.4. With a mean phonon of 72 meV, α is 0.53 and the length √(ħ/2mω) is 4.7 Å. The polaron is bound by 38.0 meV, and its mass is 2.3. With the band's anisotropy, the coupling is taken to add to the mass as α = 0.65 would in a round band. By direction and band, the masses run from about 1.0 to 7.4 or more, so one mass stands for them only roughly."]}], "notes_on_the_results": {"notes": ["ε∞ is 10.73 and ε₀ is 14.5, and 1/ε∞ − 1/ε₀, as a mean over directions, is 0.0244. The longitudinal polar modes that screen most lie between 48 and 81 meV.", "Electrons, at the zone-boundary point k = (0, 0.5, 1): the conductivity mass is 1.4, and α uses ⟨√m⟩² = 1.5. Summed over the polar modes, α is 0.42, and with a mean phonon of 72 meV the length √(ħ/2mω) is 5.9 Å. That is only a few atomic spacings, so the model's values are rough. The polaron is bound by 30.1 meV, and its mass is 1.5. With the band's anisotropy, the coupling is taken to add to the polaron's mass as α = 0.48 would in a round band. By direction and band, the masses run from about 0.92 to 4.7 or more, so one mass stands for them only roughly.", "Holes, at the zone-boundary point k = (0, 0.5, 1): the conductivity mass is 2.0, and α uses ⟨√m⟩² = 2.4. Summed over the polar modes, α is 0.53, and with a mean phonon of 72 meV the length √(ħ/2mω) is 4.7 Å. That is only a few atomic spacings, so the model's values are rough. The polaron is bound by 38.2 meV, and its mass is 2.3. With the band's anisotropy, the coupling is taken to add to the polaron's mass as α = 0.65 would in a round band. By direction and band, the masses run from about 1.0 to 7.5 or more, so one mass stands for them only roughly.", "With so narrow a calculated gap, ε∞ and a light band's mass can be far off, and the polarons' values with them.", "The remaining notes are on the crystal's structure and ground state.", "In our tests on compounds of Rh, Ir, Pd, Pt or Au with oxygen or a halogen, so narrow a gap in r²SCAN was typically 45 to 65% narrower than HSE06's, which may itself be too wide."]}, "run_times": {"this_property": ["Our DFT code, r²SCAN DFPT Γ-point phonons, permittivity and Born charges with their ground state (10 atoms, 6×6×6 k-mesh, further k-points of its own for the field's response): 33 s on 16 vCPUs (Intel Xeon).", "Our DFT code, r²SCAN single point with band energies (10 atoms, 108 k-points, bands at 98 k-points): 16 s on 4 vCPUs (Intel Xeon).", "Together these used 9.9 vCPU-minutes."]}}